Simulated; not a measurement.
{"formula": "Rb4NpPu3O12", "space_group": "Immm", "property": "refractive index and optical absorption", "method": {"name": "r²SCAN by independent particles, moved to HSE06's gap, without excitons, local fields, phonons or spin–orbit coupling", "program": "dft", "known_error": "We have no test on magnets, and in our tests on 54 other crystals with direct gaps over 1.2 eV, it missed the refractive index measured below the gap by 3% on average."}, "notes": ["Spin–orbit coupling, which is left out, splits a partly filled f shell, and may change the gap and this spectrum markedly.", "The onsets share the error of HSE06's gap. We have no test on such magnets, and in our tests on four magnetic dioxides of actinides HSE06 missed the measured gap by 0.3 eV on average.", "The remaining notes are on the crystal's structure and ground state.", "A partly filled 5f shell has several states in r²SCAN, and a calculation can end in one that is up to 0.1 eV per atom above the lowest, with another gap and another ranking of the magnetic orders. An order of the 5f electrons can distort a crystal far more here than it really does: in our tests it strained a cubic one by 3.5%.", "The ground state's moments on neptunium and plutonium are the spins alone, without the orbital moments that spin–orbit coupling brings. The real moments on neptunium and plutonium, and their order, may be quite different, or they may vanish.", "r²SCAN puts the filled 5f levels of neptunium and plutonium too high and the empty ones too low, so the real gap may be much wider than r²SCAN's, as it was by 1.5 to 2 eV in our tests of three dioxides.", "With spin–orbit coupling a gap in r²SCAN is usually too narrow, so it needn't be nearer the real one than the gap without.", "r²SCAN can choose the wrong magnetic order, or give one to a crystal that really has none."], "caution": "Some of these results are doubtful; see the notes after them.", "values": {"refractive_index_at_long_wavelengths": 2.19, "electronic_permittivity": 4.79, "refractive_index_at_589_nm": 2.34, "refractive_index_at_589_nm_by_polarisation": {"along a": 2.47, "along b": 2.2, "along c": 2.35}, "birefringence_at_long_wavelengths": 0.156, "birefringence_at_589_nm": 0.276, "abbe_number": null, "onset_of_direct_absorption_at_1_per_μm_eV": 2.73, "onset_above_band_gap_eV": 0.26, "onset_of_direct_absorption_at_10_per_μm_eV": 2.78, "direct_absorption_at_589_nm_per_μm": 0, "efficiency_of_an_ideal_solar_cell_0.5_μm_thick_by_direct_absorption_percent": 8.1}, "structure": {"cell": {"a": 8.632, "b": 8.663, "c": 8.663}, "sites": [["Rb", "8k", 0.25, 0.25, 0.25], ["Np", "2a", 0, 0, 0], ["Pu", "2b", 0, 0.5, 0.5], ["Pu", "2c", 0.5, 0.5, 0], ["Pu", "2d", 0.5, 0, 0.5], ["O", "4e", 0.2522, 0, 0], ["O", "4f", 0.2442, 0.5, 0], ["O", "4g", 0, 0.238, 0], ["O", "4h", 0, 0.2262, 0.5], ["O", "4i", 0, 0, 0.2315], ["O", "4j", 0.5, 0, 0.2308]], "relaxed_in": "r²SCAN", "starting_structure": "a calculated one from the Alexandria database"}, "ground_state": {"method": "r²SCAN", "program": "dft", "energy_above_hull_meV_per_atom": 49, "magnetic_order": "antiferromagnetic"}, "notes_on_the_results": {"notes": ["Every transition is moved up by 1.80 eV, which makes the least direct gap 2.53 eV, as in HSE06. The band gap in HSE06 is 2.47 eV, and without phonons nothing is absorbed between the two. The calculated cell, of 40 atoms, is nearly 8 copies of a smaller one, whose bands it folds together, so the least direct gap here may be an indirect gap of that smaller cell.", "The transition across r²SCAN's least direct gap is forbidden or nearly so: its Kane energy 2|p|²/m is under 0.01 eV. No transition at that point up to 3.0 eV higher has a mean Kane energy of 1 eV.", "Some polarisation reaches 1 per μm at 2.72 eV, and at 3.25 eV all of them do, a spread of 0.53 eV. By axis, it is first reached at 2.72 eV along a, 3.25 eV along b and 2.77 eV along c.", "Up to 10 eV, the mean ε₂, smoothed by 0.1 eV, has peaks of 3.4 at 3.2 eV, 3.5 at 5.2 eV and 5.1 at 7.4 eV.", "The mean index rises by 0.2130 from 656 to 486 nm, for an Abbe number of 6.3, which doesn't count, since the crystal absorbs at or near those wavelengths.", "Sunlight (AM1.5G) offers 6.6 mA/cm² above the band gap of 2.47 eV, of which a film 500 nm thick on a mirror, with no reflection at its front, absorbs 4.1 by direct transitions. With only the radiative loss of a perfect absorber with that gap, a film's efficiency would be 8.1%. That is as uncertain as the absorption near the edge.", "The shift exceeds the gap that it corrects, so the strength of the absorption near the edge is uncertain. Where that absorption is strong, the index is uncertain too, even at long wavelengths. In a magnet one shift for all transitions is crude, and those within an ion's own shell, which colour many such crystals, are missing. With Np and Pu, spin–orbit coupling could lower the edge by anything from almost nothing to about 1.2 eV, and no value from this spectrum is corrected for that. If p, d or f levels of Np and Pu form a band edge, spin–orbit coupling mixes them, which can brighten a weak or forbidden transition, though not one that parity forbids, and can shrink the spread between polarisations. r²SCAN misplaces the f levels of Np and Pu, so the transitions from or to them are unreliable.", "The remaining notes are on the crystal's structure and ground state.", "The crystal's relaxation began in space group Im-3m with 20 atoms in the primitive cell, and didn't keep that symmetry.", "The ground state's band edges weren't searched for again with spin–orbit coupling, so its gap with that may be too wide."]}, "run_times": {"this_property": ["HSE06 single point with band energies, 2 runs (40 atoms, 3×3×3 k-mesh, bands at 7 k-points, spin-polarised): 21 to 22 min each on 32 vCPUs (Intel Xeon).", "PBEsol+U single point, 2 runs (40 atoms, 4 k-points, spin-polarised): 68 to 76 s each on 4 vCPUs (Intel Xeon).", "PBEsol+U search for the lowest filling of the orbitals (40 atoms, 4 k-points, spin-polarised, light settings): 13 min on 4 vCPUs (Intel Xeon).", "r²SCAN single point with independent-particle optics, 2 runs (40 atoms, 54 k-points, spin-polarised): 2.6 min (1 k-point for the optics, 149 empty bands) and 86 min (228 empty bands, k·p interpolation between the k-points) on 16 vCPUs (Intel Xeon).", "Together these used 48 vCPU-hours."]}}